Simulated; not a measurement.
{"formula": "Sn3Sb4", "space_group": "P-43m", "property": "Mössbauer parameters", "of": {"nucleus": "121Sb"}, "method": {"name": "r²SCAN+rVV10", "program": "dft", "known_error": "In our tests its isomer shifts missed 16 measured ones by 0.5 mm/s on average, and its quadrupole couplings missed 83 measured ones of various elements, three of them Sb's, by 10% in the median."}, "notes": ["The parameters are for atoms at rest. Velocities are for the γ ray of 37.13 keV. The coupling is eQVzz, for the ground level's tabulated quadrupole moment Q of −543 mb (Stone, IAEA, INDC(NDS)-0833, 2021).", "The isomer shift is against InSb, from the density at the nucleus by a straight line that is fitted to the measured shifts of 16 sites. In our tests that line put InSb itself at +0.47 mm/s, and not at zero. How well it ranks similar crystals hasn't been tested.", "Spin–orbit coupling is left out, which can move the gradients at and beside Sn and Sb. In our tests it moved some heavy elements' by next to nothing, and Bi's in Bi₂Se₃ by over half.", "The remaining notes are on the crystal's structure and ground state.", "The ground state's two gaps alone don't show whether spin–orbit coupling has inverted the bands."], "caution": "The crystal's structure or ground state is in some doubt; see the notes after the results.", "values": {"sites": {"Sb": {"isomer_shift_mm_per_s": -2.16, "quadrupole_coupling_mm_per_s": 3.33, "Vzz_1e21_V_per_m2": -7.61, "asymmetry": 0, "Vzz_axis": "along ⟨111⟩"}}}, "structure": {"cell": {"a": 6.211}, "sites": [["Sn", "3c", 0, 0.5, 0.5], ["Sb", "4e", 0.2126, 0.2126, 0.2126]], "relaxed_in": "r²SCAN+rVV10", "starting_structure": "a calculated one from the Alexandria database"}, "ground_state": {"method": "r²SCAN+rVV10", "program": "dft", "energy_above_hull_meV_per_atom": 49, "magnetic_order": "none"}, "notes_on_the_results": {"notes": ["By Löwdin's projections, Sb's valence shell holds 1.72 s and 3.30 p electrons, of which the p orbital along the axis of Vzz holds 1.20 electrons, and the two across it 1.05 each on average. These counts move charge from anions to cations, so they compare only between sites with like neighbours, and to about 0.03 electron. In our tests an imbalance of under 0.2 electron followed the gradient poorly. In a few test crystals an s electron was worth about −19 mm/s of shift, and a p electron +1.", "The remaining notes are on the crystal's structure and ground state.", "In r²SCAN+rVV10, a gap as narrow as this crystal's is often half the real one, or less."]}, "run_times": {"this_property": ["r²SCAN+rVV10 single point with electric field gradients (7 atoms, 256 k-points): 17 s on 4 vCPUs (Intel Xeon).", "r²SCAN+rVV10 single point (7 atoms, 256 k-points): 24 s on 4 vCPUs (Intel Xeon).", "Together these used 2.7 vCPU-minutes."]}}